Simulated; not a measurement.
{"formula": "Sc6IrAl3", "space_group": "P2_1/m", "property": "relaxed structure and formation energy", "method": {"name": "r²SCAN", "program": "dft", "known_error": "On alloys and other crystals with few anions or none in our tests, it missed measured formation enthalpies by 0.05 eV per atom and volumes by 1.5% on average. Its competing phases and elements may have used any of our builds. Put on one zero, their energies agreed within 0.13 meV per atom in nine of ten, but about one magnetic run in fifty ended in another state."}, "notes": ["A learned potential took the relaxation's first steps, and DFT finished it. No distortion of lower symmetry was looked for, except any that an order of spins or orbitals brings, so the crystal may be unstable against one.", "The values with spin–orbit coupling rest on a further run, with no atom moved and the spins started along c. All the others leave it out.", "The hull is built from a list of measured and predicted phases of these elements, in the same method. Most of those were relaxed by a learned potential and then loosely by DFT, which in a few left the potential's cell as it was.", "In our tests the cohesive energies of 22 transition metals missed by 0.4 eV per atom on average, and a compound carries its elements' errors in proportion.", "The states at the Fermi level are averaged over about 0.1 eV.", "A label such as Sc1 counts that element's sites, in the structure's order.", "The formation energy is relative to hcp Sc (ferromagnetic in r²SCAN, unlike the real metal; the moments lower that metal by about 40 meV per Sc atom), fcc Ir and fcc Al.", "Our list of phases has no other structure of this formula, so none was compared."], "caution": "Some of these results are doubtful; see the notes after them.", "values": {"formation_energy_eV_per_atom": -0.532, "energy_above_hull_meV_per_atom": 47, "cohesive_energy_eV_per_atom": 4.74, "band_gap_eV": 0.0, "states_at_fermi_level_per_eV_per_atom": 0.59, "unenhanced_sommerfeld_coefficient_mJ_per_K2_per_mol_of_atoms": 1.39, "density_g_per_cm3": 4.56, "volume_Å3_per_atom": 19.75, "magnetic_order": "antiferromagnetic", "kind_of_order_is_decided_in_this_method": false, "net_moment_μB_per_formula_unit": 0.0, "formation_energy_with_spin_orbit_eV_per_atom": -0.529, "band_gap_with_spin_orbit_eV": 0.0, "states_at_fermi_level_with_spin_orbit_per_eV_per_atom": 0.59, "dimensions_of_bonding": 3, "is_polar": false, "nearest_neighbours_Å": {"Sc–Ir": 2.69, "Sc–Al": 2.83}, "neighbours": {"Sc1": "7 Al at 2.83 to 3.15 Å and 5 Sc at 3.08 to 3.34 Å [anticuboctahedron]", "Sc2 and Sc5": "3 Ir at 2.78 to 2.89 Å, 4 Al at 2.88 to 3.40 Å and 7 Sc at 3.14 to 3.52 Å", "Sc3": "4 Al (2 at 3.02, 1 at 3.04 and 1 at 3.27 Å) and 8 Sc at 3.04 to 3.31 Å", "Sc4": "1 Ir at 2.70 Å, 4 Al (1 at 2.88, 2 at 2.94 and 1 at 3.29 Å) and 7 Sc at 3.04 to 3.46 Å [anticuboctahedron]", "Sc6": "1 Ir at 2.69 Å, 5 Al at 2.86 to 3.05 Å and 6 Sc at 3.10 to 3.52 Å", "Ir": "8 Sc at 2.69 to 2.89 Å", "Al1": "8 Sc at 2.83 to 3.11 Å and 3 Al (1 at 3.07 and 2 at 3.10 Å)", "Al2": "11 Sc at 2.94 to 3.40 Å and 1 Al at 3.07 Å [anticuboctahedron]", "Al3": "9 Sc at 2.86 to 3.27 Å and 2 Al at 3.10 Å"}, "shortest_distances_of_other_pairs_Å": {"Ir–Ir": 3.31, "Ir–Al": 3.58}, "lowest_mixture_of_other_formulas": [{"formula": "Sc2Al", "space_group": "P6_3/mmc", "share_of_atoms": 0.634, "formation_energy_eV_per_atom": -0.376, "structure_is_from": "the Materials Project"}, {"formula": "Sc6Ir5Al7", "space_group": "P6_3/mcm", "share_of_atoms": 0.228, "formation_energy_eV_per_atom": -1.045, "structure_is_from": "OQMD"}, {"formula": "Sc11Ir4", "space_group": "Fm-3m", "share_of_atoms": 0.138, "formation_energy_eV_per_atom": -0.746, "structure_is_from": "the Materials Project"}], "energy_above_that_mixture_meV_per_atom": 47}, "structure": {"cell": {"a": 8.307, "b": 4.797, "c": 10.474, "beta": 108.87}, "sites": [["Sc", "2e", 0.0405, 0.25, 0.4179], ["Sc", "2e", 0.2665, 0.25, 0.0035], ["Sc", "2e", 0.3652, 0.25, 0.3363], ["Sc", "2e", 0.4006, 0.25, 0.6368], ["Sc", "2e", 0.6522, 0.25, 0.1879], ["Sc", "2e", 0.8252, 0.25, 0.8338], ["Ir", "2e", 0.5433, 0.25, 0.9075], ["Al", "2e", 0.0997, 0.25, 0.7163], ["Al", "2e", 0.7295, 0.25, 0.5272], ["Al", "2e", 0.9764, 0.25, 0.1246]], "relaxed_in": "r²SCAN", "before_relaxation": {"source": "a calculated one from the Alexandria database", "space_group": "P2_1/m", "cell": {"a": 8.317, "b": 4.803, "c": 10.504, "beta": 108.95}, "sites": [["Sc", "2e", 0.0405, 0.25, 0.4182], ["Sc", "2e", 0.2657, 0.25, 0.0042], ["Sc", "2e", 0.3631, 0.25, 0.3358], ["Sc", "2e", 0.4011, 0.25, 0.636], ["Sc", "2e", 0.6523, 0.25, 0.1886], ["Sc", "2e", 0.8255, 0.25, 0.8337], ["Ir", "2e", 0.5433, 0.25, 0.9077], ["Al", "2e", 0.1012, 0.25, 0.7166], ["Al", "2e", 0.7283, 0.25, 0.5265], ["Al", "2e", 0.976, 0.25, 0.1248]]}}, "notes_on_the_results": {"notes": ["The magnetic order is undecided, since the lowest states are too close to rank with confidence. DFT often gives a metal weak moments that the real one lacks, so this one's may not be real."]}, "run_times": {"relaxation_and_ground_state": ["The learned potential PET-MAD, first guess at the structure, which DFT may not use (20 atoms): 11 s on 4 vCPUs (AMD EPYC).", "r²SCAN single point (20 atoms, 24 k-points, spin-polarised): 41 s on 4 vCPUs (Intel Xeon).", "r²SCAN single point, 10 runs: from 11 s (20 atoms, 96 k-points, light settings) to 2.1 min (40 atoms, 120 k-points, spin-polarised) on 16 vCPUs (Intel Xeon), summing to 10 min.", "r²SCAN relaxation (20 atoms, 96 k-points, spin-polarised, 6 steps): 75 s on 16 vCPUs (Intel Xeon).", "r²SCAN single point, 4 runs (spin-polarised, light settings): from 88 s to 3.9 min (both of those: 40 atoms, 48 k-points) on 16 vCPUs (Intel Xeon), summing to 11 min.", "r²SCAN single point with band energies (40 atoms, 120 k-points, bands at 107 k-points, spin-polarised): 1.7 min on 16 vCPUs (AMD EPYC).", "r²SCAN single point with density of states (40 atoms, 24 k-points, 192-point k-mesh for the density of states, spin-polarised): 75 s on 16 vCPUs (Intel Xeon).", "r²SCAN+SOC single point with density of states (40 atoms, 24 k-points, 192-point k-mesh for the density of states): 7.2 min on 16 vCPUs (Intel Xeon).", "Together these used 8.7 vCPU-hours."]}}